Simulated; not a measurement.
{"formula": "Y2MgIn", "space_group": "P4/mmm", "property": "Bader charges", "method": {"name": "r²SCAN, with Bader's analysis of the density", "program": "our DFT code", "known_error": "In our tests on over 100 crystals, our DFT code's and VASP's mean charges of an element differed by 0.01 e in the median, and by about 0.3 e at most, in perchlorates, where our DFT code's match a calculation with all the electrons."}, "notes": ["A Bader charge is not an oxidation state: in a salt it's usually smaller, and in an alloy it also counts how the atoms share the space.", "Our own script averages the atoms' charges, and gives any maximum of the density on a bond between two like atoms of a non-metal or metalloid to those atoms.", "Electrons between the atoms, as in an electride, count as an atom's unless the density has a maximum there."], "values": {"mean_charges_e": {"Y": 1.25, "Mg": -0.67, "In": -1.83}, "mean_basin_volumes_Å3": {"Y": 20.6, "Mg": 27.3, "In": 38.9}}, "structure": {"cell": {"a": 3.808, "c": 7.411}, "sites": [["Y", "2g", 0, 0, 0.2503], ["Mg", "1c", 0.5, 0.5, 0], ["In", "1d", 0.5, 0.5, 0.5]], "relaxed_in": "r²SCAN", "starting_structure": "a calculated one from the Open Quantum Materials Database"}, "ground_state": {"method": "r²SCAN", "program": "our DFT code", "energy_above_hull_meV_per_atom": 23, "magnetic_order": "none"}, "notes_on_the_results": {"notes": ["The remaining notes are on the crystal's structure and ground state.", "Another structure of this formula, one built by analogy with a form of Dy₂MgIn, in space group Fm-3m, lies 23 meV per atom below the crystal."]}, "run_times": {"this_property": ["Our DFT code, r²SCAN single point with Bader charges (4 atoms, 1,960 k-points): 23 s on 4 vCPUs (Intel Xeon)."]}}